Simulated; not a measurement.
{"formula": "Y5AuSn3", "space_group": "P6_3/mcm", "property": "electric field gradients and quadrupole couplings", "method": {"name": "r²SCAN", "program": "dft", "known_error": "These runs use the DFT code's usual PAW data, as the ground state did."}, "notes": ["The gradients are for atoms at rest. Vzz is the tensor's principal value of largest size. A coupling is the size of eQVzz/h, for the isotope's tabulated quadrupole moment Q (Stone, IAEA, INDC(NDS)-0833, 2021). A site's number counts its element's sites in the structure's order.", "Spin–orbit coupling is left out, which can move the gradients at and beside Au and Sn. In our tests it moved some heavy elements' by next to nothing, and Bi's in Bi₂Se₃ by over half.", "The gradients are those of the magnetic state, whose order, uneven filling of the orbitals or slight distortion can give a site a gradient or an asymmetry that the structure's symmetry forbids. Where it makes a site's atoms differ, the largest is given. An NQR line leaves out the hyperfine field of that order, which would split it."], "caution": "Some of these results are doubtful; see the notes after them.", "values": {"sites": {"Y1": {"Vzz_1e21_V_per_m2": 0.42, "asymmetry": 0.0}, "Y2": {"Vzz_1e21_V_per_m2": 3.97, "asymmetry": 0.2}, "Au": {"Vzz_1e21_V_per_m2": -16.1, "asymmetry": 0.0, "Vzz_axis": "along c", "isotope": "197Au", "quadrupole_coupling_size_MHz": 213, "highest_NQR_line_MHz": 107}, "Sn": {"Vzz_1e21_V_per_m2": 11.1, "asymmetry": 0.12}}}, "structure": {"cell": {"a": 9.152, "c": 6.703}, "sites": [["Y", "4d", "1/3", "2/3", 0], ["Y", "6g", 0.2644, 0, 0.25], ["Au", "2b", 0, 0, 0], ["Sn", "6g", 0.6114, 0, 0.25]], "relaxed_in": "r²SCAN", "starting_structure": "a guess, made by putting other elements into another crystal's structure, and relaxing or resizing it with learned potentials"}, "ground_state": {"method": "r²SCAN", "program": "dft", "energy_above_hull_meV_per_atom": 15, "magnetic_order": "ferromagnetic", "kind_of_order_is_decided_in_this_method": false}, "notes_on_the_results": {"notes": ["By Löwdin's projections in the DFT code, Au's d orbitals hold 9.63 electrons, and dxy + dx²−y² − (dxz + dyz)/2 − dz² is +0.01, with z along the axis of Vzz. These counts move charge from anions to cations, so they compare only between sites with like neighbours, and to about 0.03 electron. A positive imbalance makes Vzz more positive, but uneven p orbitals, which aren't counted, often outweigh it.", "The gradient at Au is less sure than the known error says. Those of linear gold(I) were 11 to 38% too small, and those of square-planar gold(III) up to 1.9 mm/s off, most of all where the measured one is near zero.", "At Y1, Y2 and Sn, a coarser mesh of k-points may change the gradient by up to a quarter, or by 0.04 × 10²¹ V/m² where it is small.", "The remaining notes are on the crystal's structure and ground state.", "The magnetic order is undecided, since the lowest states are too close to rank with confidence. DFT often gives a metal weak moments that the real one lacks, so this one's may not be real."]}, "run_times": {"this_property": ["r²SCAN single point with electric field gradients (18 atoms, 490 k-points, spin-polarised): 4.9 min on 16 vCPUs (Intel Xeon).", "r²SCAN single point with electric field gradients on a coarser k-mesh as a check (18 atoms, 288 k-points, spin-polarised): 13 min on 4 vCPUs (Intel Xeon).", "r²SCAN single point, 2 runs (18 atoms, 288 k-points, spin-polarised): 88 s to 3.4 min each on 16 vCPUs (AMD EPYC).", "Together these used 3.4 vCPU-hours."]}}